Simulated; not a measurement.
{"material": "Ge/In₀.₀₆₂₅Al₀.₉₃₇₅As on Ge(110)", "family": "junctions between semiconductors of different families", "design": {"substrate": "Ge", "face": "110", "first": "Ge", "second": "In0.0625Al0.9375As"}, "junction": "Ge/In₀.₀₆₂₅Al₀.₉₃₇₅As on Ge(110)", "substrate": "Ge", "face": "110", "method": "VASP. Each layer is strained to the substrate's lattice and relaxed in r²SCAN+rVV10. Its band edges are HSE06's, plus the shift that spin–orbit coupling gives the valence edge in r²SCAN. A superlattice of the two, relaxed in r²SCAN, lines them up. An alloy's conduction edge is the centre of its lowest unfolded valley. Its valence edge comes from the centre of its cell's three top levels, split again by the standard three-band formula, with its parents' calculated splitting under this strain and the cell's own strength of spin–orbit coupling.", "check_against_measurements": {"summary": "Against 14 measured junctions between families, the barrier for holes missed by 0.38 eV on average and by up to 0.75. Ten have germanium or its tin alloy as one side, six of them from one laboratory, and all ten steps came out too large in size. Only two join a III–V to a II–VI, and both came out about 0.2 eV too small. The other two, with silicon and copper chloride, came out 0.6 eV too small, and silicon-rich layers were left out of these rules after that was seen. Ten were measured on (001), where the offset depends on the interface's make-up, and all were calculated on (110). Barriers for electrons missed by 0.34 on average, their changes were no better than predicting none, and the gaps weren't scored.", "properties": {"barrier for holes": {"bar": "missed, with values 0.38 eV off on average against a bar of 0.34, though its error in a change is 0.17 where predicting no change has 0.49", "least_change_taken_as_resolved": "0.65 eV"}}, "failed": {"barrier for electrons": "an error in a change of 0.34 eV, against a bar of 0.17 and 0.33 for predicting no change"}}, "limits": "The atoms are at rest and the interfaces abrupt. Each layer is taken as coherent and uniform, whether or not it could be grown so. This method's gaps are mostly too small, by up to about 0.3 eV in cubic III–V compounds, 0.5 in cubic II–VI ones and 0.9 in ZnO, so it can close a narrow gap that is really open. Real interfaces between families mix and dope each other, which is left out. Against the centre of the top levels in cells of 256 atoms, in r²SCAN without spin–orbit coupling, an alloy's valence edge was mostly within 0.04 eV, but up to 0.12 too low in alloys of very unlike anions, whose highest, partly localised level lay up to 0.18 above it. The small cell also mixes the valleys, so the conduction edge can lie 0.3 eV above the cell's lowest level, and is then uncertain by about 0.1.", "definition": "A barrier is the step in energy that a carrier meets in passing from the first layer into the second, as the mean of the superlattice's two interfaces. For electrons it is the second layer's conduction edge less the first's, and for holes the first layer's valence edge less the second's.", "barriers_eV": {"HSE06": {"electrons": 0.022, "holes": 1.147}, "HSE06 with spin–orbit coupling": {"electrons": 0.022, "holes": 1.157}}, "alignment_as_calculated": "of type I, with both carriers in the first layer, though its smaller barrier is near enough to zero for the method's error to change the type", "first_layer": {"material": "Ge", "cell": "four atoms", "unstrained_a_by_Vegards_law_A": 5.65, "mean_strain_in_plane_percent": 0.0, "strain_along_growth_axis_percent": -0.0, "mean_tensile_stress_in_plane_GPa": -0.1, "mean_bond_lengths_A": {"Ge–Ge": 2.447}, "band_gap_eV": {"HSE06": 0.812, "HSE06 with spin–orbit coupling": 0.716}, "HSE06_valleys_above_conduction_edge_eV": {"L": [-0.0, -0.0, 0.0, 0.0], "Γ": [0.09], "Δ": [0.24, 0.24, 0.24], "X": [0.44, 0.44, 0.44]}, "r2SCAN_splitting_of_top_two_valence_bands_eV": 0.0, "structure_before_relaxing": {"cell_A": [[3.995, 0.0, 0.0], [0.0, 5.65, 0.0], [0.0, 0.0, 3.995]], "symbols": ["Ge", "Ge", "Ge", "Ge"], "positions_A": [[0.0, 0.0, 0.999], [0.0, 1.412, 2.996], [1.998, 2.825, 2.996], [1.998, 4.238, 0.999]]}, "structure_after_relaxing": {"cell_A": [[3.995, 0.0, 0.0], [0.0, 5.65, 0.0], [0.0, 0.0, 3.995]], "symbols": ["Ge", "Ge", "Ge", "Ge"], "positions_A": [[0.0, 0.0, 0.999], [0.0, 1.412, 2.996], [1.998, 2.825, 2.996], [1.998, 4.238, 0.999]]}}, "second_layer": {"material": "In0.0625Al0.9375As", "cell": "one special quasirandom structure of 32 atoms", "unstrained_a_by_Vegards_law_A": 5.692, "mean_strain_in_plane_percent": -0.74, "strain_along_growth_axis_percent": 0.43, "mean_tensile_stress_in_plane_GPa": -1.2, "mean_bond_lengths_A": {"Al–As": 2.448, "In–As": 2.586}, "band_gap_eV": {"HSE06": 1.981, "HSE06 with spin–orbit coupling": 1.895}, "HSE06_valleys_above_conduction_edge_eV": {"X": [0.05, 0.05, 0.0], "Δ": [0.19, 0.19, 0.14], "Γ": [0.74], "L": [0.85, 0.85, 0.74, 0.74]}, "splitting_of_top_two_valence_bands_from_its_parents_under_this_strain_eV": 0.059, "small_cells_own_highest_level_above_the_valence_edge_eV": -0.003, "structure_before_relaxing": {"cell_A": [[7.99, 0.0, 0.0], [0.0, 11.3, 0.0], [0.0, 0.0, 8.086]], "symbols": ["In", "As", "Al", "As", "Al", "As", "Al", "As", "Al", "As", "Al", "As", "Al", "As", "Al", "As", "Al", "As", "Al", "As", "Al", "As", "Al", "As", "Al", "As", "Al", "As", "Al", "As", "Al", "As"], "positions_A": [[0.0, 0.0, 1.011], [0.0, 1.412, 3.032], [1.998, 2.825, 3.032], [1.998, 4.238, 1.011], [0.0, 0.0, 5.053], [0.0, 1.412, 7.075], [1.998, 2.825, 7.075], [1.998, 4.238, 5.053], [0.0, 5.65, 1.011], [0.0, 7.062, 3.032], [1.998, 8.475, 3.032], [1.998, 9.888, 1.011], [0.0, 5.65, 5.053], [0.0, 7.062, 7.075], [1.998, 8.475, 7.075], [1.998, 9.888, 5.053], [3.995, 0.0, 1.011], [3.995, 1.412, 3.032], [5.993, 2.825, 3.032], [5.993, 4.238, 1.011], [3.995, 0.0, 5.053], [3.995, 1.412, 7.075], [5.993, 2.825, 7.075], [5.993, 4.238, 5.053], [3.995, 5.65, 1.011], [3.995, 7.062, 3.032], [5.993, 8.475, 3.032], [5.993, 9.888, 1.011], [3.995, 5.65, 5.053], [3.995, 7.062, 7.075], [5.993, 8.475, 7.075], [5.993, 9.888, 5.053]]}, "structure_after_relaxing": {"cell_A": [[7.99, 0.0, 0.0], [0.0, 11.3, 0.0], [0.0, 0.0, 8.084]], "symbols": ["In", "As", "Al", "As", "Al", "As", "Al", "As", "Al", "As", "Al", "As", "Al", "As", "Al", "As", "Al", "As", "Al", "As", "Al", "As", "Al", "As", "Al", "As", "Al", "As", "Al", "As", "Al", "As"], "positions_A": [[0.0, 0.01, 1.011], [-0.0, 1.494, 3.131], [2.015, 2.854, 3.045], [1.998, 4.233, 1.011], [-0.0, 0.003, 5.053], [-0.0, 1.494, 6.975], [2.015, 2.854, 7.06], [2.009, 4.256, 5.053], [0.0, 5.654, 1.011], [0.0, 7.056, 3.032], [2.01, 8.456, 3.048], [2.093, 9.796, 1.011], [0.0, 5.657, 5.053], [0.0, 7.056, 7.073], [2.01, 8.456, 7.057], [1.998, 9.882, 5.053], [3.995, 0.004, 1.011], [3.995, 1.407, 3.031], [5.975, 2.854, 3.045], [5.992, 4.233, 1.011], [3.995, 0.004, 5.053], [3.995, 1.407, 7.074], [5.975, 2.854, 7.06], [5.981, 4.256, 5.053], [3.995, 5.652, 1.011], [3.995, 7.035, 3.042], [5.98, 8.456, 3.048], [5.897, 9.796, 1.011], [3.995, 5.657, 5.053], [3.995, 7.035, 7.064], [5.98, 8.456, 7.057], [5.993, 9.882, 5.053]]}}, "superlattice_before_relaxing": {"cell_A": [[7.99, 0.0, 0.0], [0.0, 11.3, 0.0], [0.0, 0.0, 32.149]], "symbols": ["Ge", "Ge", "Ge", "Ge", "Ge", "Ge", "Ge", "Ge", "Ge", "Ge", "Ge", "Ge", "Ge", "Ge", "Ge", "Ge", "Ge", "Ge", "Ge", "Ge", "Ge", "Ge", "Ge", "Ge", "Ge", "Ge", "Ge", "Ge", "Ge", "Ge", "Ge", "Ge", "Ge", "Ge", "Ge", "Ge", "Ge", "Ge", "Ge", "Ge", "Ge", "Ge", "Ge", "Ge", "Ge", "Ge", "Ge", "Ge", "Ge", "Ge", "Ge", "Ge", "Ge", "Ge", "Ge", "Ge", "Ge", "Ge", "Ge", "Ge", "Ge", "Ge", "Ge", "Ge", "In", "As", "Al", "As", "Al", "As", "Al", "As", "Al", "As", "Al", "As", "Al", "As", "Al", "As", "Al", "As", "Al", "As", "Al", "As", "Al", "As", "Al", "As", "Al", "As", "Al", "As", "Al", "As", "In", "As", "Al", "As", "Al", "As", "Al", "As", "Al", "As", "Al", "As", "Al", "As", "Al", "As", "Al", "As", "Al", "As", "Al", "As", "Al", "As", "Al", "As", "Al", "As", "Al", "As", "Al", "As"], "positions_A": [[7.99, 0.0, 0.999], [7.99, 1.412, 2.996], [1.998, 2.825, 2.996], [1.998, 4.238, 0.999], [7.99, 0.0, 4.994], [7.99, 1.412, 6.992], [1.998, 2.825, 6.992], [1.998, 4.238, 4.994], [7.99, 0.0, 8.989], [7.99, 1.412, 10.987], [1.998, 2.825, 10.987], [1.998, 4.238, 8.989], [7.99, 0.0, 12.984], [7.99, 1.412, 14.982], [1.998, 2.825, 14.982], [1.998, 4.238, 12.984], [7.99, 5.65, 0.999], [7.99, 7.062, 2.996], [1.998, 8.475, 2.996], [1.998, 9.888, 0.999], [7.99, 5.65, 4.994], [7.99, 7.062, 6.992], [1.998, 8.475, 6.992], [1.998, 9.888, 4.994], [7.99, 5.65, 8.989], [7.99, 7.062, 10.987], [1.998, 8.475, 10.987], [1.998, 9.888, 8.989], [7.99, 5.65, 12.984], [7.99, 7.062, 14.982], [1.998, 8.475, 14.982], [1.998, 9.888, 12.984], [3.995, 0.0, 0.999], [3.995, 1.412, 2.996], [5.993, 2.825, 2.996], [5.993, 4.238, 0.999], [3.995, 0.0, 4.994], [3.995, 1.412, 6.992], [5.993, 2.825, 6.992], [5.993, 4.238, 4.994], [3.995, 0.0, 8.989], [3.995, 1.412, 10.987], [5.993, 2.825, 10.987], [5.993, 4.238, 8.989], [3.995, 0.0, 12.984], [3.995, 1.412, 14.982], [5.993, 2.825, 14.982], [5.993, 4.238, 12.984], [3.995, 5.65, 0.999], [3.995, 7.062, 2.996], [5.993, 8.475, 2.996], [5.993, 9.888, 0.999], [3.995, 5.65, 4.994], [3.995, 7.062, 6.992], [5.993, 8.475, 6.992], [5.993, 9.888, 4.994], [3.995, 5.65, 8.989], [3.995, 7.062, 10.987], [5.993, 8.475, 10.987], [5.993, 9.888, 8.989], [3.995, 5.65, 12.984], [3.995, 7.062, 14.982], [5.993, 8.475, 14.982], [5.993, 9.888, 12.984], [0.0, 0.01, 16.991], [0.0, 1.494, 19.111], [2.015, 2.854, 19.026], [1.998, 4.233, 16.991], [0.0, 0.003, 21.033], [0.0, 1.494, 22.955], [2.015, 2.854, 23.041], [2.009, 4.256, 21.033], [0.0, 5.654, 16.991], [0.0, 7.056, 19.013], [2.01, 8.456, 19.029], [2.093, 9.796, 16.991], [0.0, 5.657, 21.033], [0.0, 7.056, 23.054], [2.01, 8.456, 23.038], [1.998, 9.882, 21.033], [3.995, 0.004, 16.991], [3.995, 1.407, 19.012], [5.975, 2.854, 19.026], [5.992, 4.233, 16.991], [3.995, 0.004, 21.033], [3.995, 1.407, 23.055], [5.975, 2.854, 23.041], [5.981, 4.256, 21.033], [3.995, 5.652, 16.991], [3.995, 7.035, 19.022], [5.98, 8.456, 19.029], [5.897, 9.796, 16.991], [3.995, 5.657, 21.033], [3.995, 7.035, 23.044], [5.98, 8.456, 23.038], [5.993, 9.882, 21.033], [0.0, 0.01, 25.075], [0.0, 1.494, 27.196], [2.015, 2.854, 27.11], [1.998, 4.233, 25.075], [0.0, 0.003, 29.118], [0.0, 1.494, 31.04], [2.015, 2.854, 31.125], [2.009, 4.256, 29.118], [0.0, 5.654, 25.075], [0.0, 7.056, 27.097], [2.01, 8.456, 27.113], [2.093, 9.796, 25.075], [0.0, 5.657, 29.118], [0.0, 7.056, 31.138], [2.01, 8.456, 31.122], [1.998, 9.882, 29.118], [3.995, 0.004, 25.075], [3.995, 1.407, 27.096], [5.975, 2.854, 27.11], [5.992, 4.233, 25.075], [3.995, 0.004, 29.118], [3.995, 1.407, 31.139], [5.975, 2.854, 31.125], [5.981, 4.256, 29.118], [3.995, 5.652, 25.075], [3.995, 7.035, 27.107], [5.98, 8.456, 27.113], [5.897, 9.796, 25.075], [3.995, 5.657, 29.118], [3.995, 7.035, 31.128], [5.98, 8.456, 31.122], [5.993, 9.882, 29.118]]}, "superlattice_after_relaxing": {"cell_A": [[7.99, 0.0, 0.0], [0.0, 11.3, 0.0], [0.0, 0.0, 32.149]], "symbols": ["Ge", "Ge", "Ge", "Ge", "Ge", "Ge", "Ge", "Ge", "Ge", "Ge", "Ge", "Ge", "Ge", "Ge", "Ge", "Ge", "Ge", "Ge", "Ge", "Ge", "Ge", "Ge", "Ge", "Ge", "Ge", "Ge", "Ge", "Ge", "Ge", "Ge", "Ge", "Ge", "Ge", "Ge", "Ge", "Ge", "Ge", "Ge", "Ge", "Ge", "Ge", "Ge", "Ge", "Ge", "Ge", "Ge", "Ge", "Ge", "Ge", "Ge", "Ge", "Ge", "Ge", "Ge", "Ge", "Ge", "Ge", "Ge", "Ge", "Ge", "Ge", "Ge", "Ge", "Ge", "In", "As", "Al", "As", "Al", "As", "Al", "As", "Al", "As", "Al", "As", "Al", "As", "Al", "As", "Al", "As", "Al", "As", "Al", "As", "Al", "As", "Al", "As", "Al", "As", "Al", "As", "Al", "As", "In", "As", "Al", "As", "Al", "As", "Al", "As", "Al", "As", "Al", "As", "Al", "As", "Al", "As", "Al", "As", "Al", "As", "Al", "As", "Al", "As", "Al", "As", "Al", "As", "Al", "As", "Al", "As"], "positions_A": [[7.99, 0.026, 1.046], [7.99, 1.518, 2.983], [1.998, 2.93, 2.988], [1.999, 4.265, 0.943], [7.99, 0.091, 4.972], [7.99, 1.507, 6.966], [1.998, 2.919, 6.989], [1.998, 4.329, 4.991], [7.99, 0.092, 8.955], [7.99, 1.495, 10.949], [1.996, 2.911, 10.99], [1.998, 4.329, 8.991], [7.99, 0.096, 12.946], [7.99, 1.527, 14.911], [2.023, 2.88, 14.932], [2.006, 4.349, 12.975], [7.99, 5.675, 1.023], [7.99, 7.163, 2.973], [1.998, 8.577, 2.986], [1.996, 9.917, 0.946], [7.99, 5.742, 4.972], [7.99, 7.153, 6.975], [1.998, 8.566, 6.99], [1.997, 9.977, 4.99], [7.99, 5.743, 8.979], [7.99, 7.154, 10.979], [1.995, 8.573, 10.994], [1.996, 9.98, 8.988], [7.99, 5.753, 12.984], [7.99, 7.08, 15.036], [2.012, 8.47, 14.94], [2.001, 9.983, 13.003], [3.995, 0.024, 1.026], [3.995, 1.515, 2.974], [5.992, 2.93, 2.988], [5.992, 4.265, 0.943], [3.995, 0.091, 4.971], [3.995, 1.504, 6.974], [5.992, 2.919, 6.989], [5.992, 4.329, 4.991], [3.995, 0.092, 8.975], [3.995, 1.499, 10.978], [5.995, 2.911, 10.99], [5.992, 4.329, 8.991], [3.995, 0.103, 12.987], [3.995, 1.434, 15.036], [5.968, 2.88, 14.932], [5.985, 4.349, 12.975], [3.995, 5.677, 1.03], [3.995, 7.163, 2.977], [5.992, 8.577, 2.986], [5.995, 9.917, 0.946], [3.995, 5.741, 4.972], [3.995, 7.153, 6.972], [5.992, 8.566, 6.99], [5.993, 9.977, 4.99], [3.995, 5.744, 8.972], [3.995, 7.167, 10.961], [5.996, 8.573, 10.994], [5.994, 9.98, 8.988], [3.995, 5.757, 12.947], [3.995, 7.049, 15.007], [5.978, 8.47, 14.94], [5.99, 9.983, 13.003], [0.0, -0.01, 16.965], [0.0, 1.398, 19.146], [2.012, 2.751, 19.047], [1.997, 4.177, 17.033], [0.0, -0.086, 21.063], [-0.0, 1.402, 22.986], [2.014, 2.763, 23.046], [2.009, 4.169, 21.044], [0.0, 5.608, 17.016], [0.0, 6.967, 19.059], [2.009, 8.359, 19.047], [2.082, 9.747, 17.034], [0.0, 5.566, 21.065], [-0.0, 6.973, 23.072], [2.01, 8.37, 23.042], [1.998, 9.797, 21.042], [3.995, -0.05, 17.013], [3.995, 1.317, 19.055], [5.979, 2.751, 19.047], [5.994, 4.177, 17.033], [3.995, -0.085, 21.063], [3.995, 1.322, 23.072], [5.977, 2.763, 23.046], [5.982, 4.169, 21.044], [3.995, 5.604, 17.009], [3.995, 6.947, 19.064], [5.981, 8.359, 19.047], [5.909, 9.747, 17.034], [3.995, 5.567, 21.065], [3.995, 6.951, 23.067], [5.981, 8.37, 23.042], [5.992, 9.797, 21.042], [-0.0, -0.074, 25.115], [-0.0, 1.421, 27.237], [2.016, 2.773, 27.101], [1.997, 4.148, 25.071], [-0.0, -0.092, 29.145], [-0.0, 1.353, 31.128], [1.997, 2.781, 31.126], [2.004, 4.165, 29.106], [-0.0, 5.566, 25.082], [-0.0, 6.97, 27.097], [2.012, 8.363, 27.095], [2.094, 9.713, 25.072], [-0.0, 5.564, 29.109], [-0.0, 7.014, 31.098], [1.995, 8.444, 31.121], [1.998, 9.8, 29.077], [3.995, -0.082, 25.084], [3.995, 1.33, 27.095], [5.974, 2.773, 27.101], [5.994, 4.148, 25.071], [3.995, -0.089, 29.1], [3.995, 1.355, 31.096], [5.993, 2.781, 31.126], [5.986, 4.165, 29.106], [3.995, 5.562, 25.09], [3.995, 6.94, 27.123], [5.978, 8.363, 27.095], [5.896, 9.713, 25.072], [3.995, 5.566, 29.141], [3.995, 7.025, 31.116], [5.996, 8.444, 31.121], [5.993, 9.8, 29.077]]}, "run_times": ["r²SCAN+rVV10 relaxation of a strained layer in VASP, 2 runs (4 to 32 atoms): 65 to 1,432 s each on 16 vCPUs (AMD EPYC, Intel Xeon).", "r²SCAN and HSE06 levels of a strained layer in VASP, 2 runs (4 to 32 atoms): 246 to 720 s each on 16 vCPUs (AMD EPYC, Intel Xeon).", "r²SCAN levels of a strained layer, without and with spin–orbit coupling, in VASP, 2 runs (4 to 32 atoms): 62 to 214 s each on 16 vCPUs (AMD EPYC, Intel Xeon).", "r²SCAN relaxation of the superlattice in VASP, 2 runs (128 atoms): 3,764 to 4,267 s each on 60 vCPUs (AMD EPYC, Intel Xeon)."]}